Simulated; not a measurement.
{"formula": "CaAcPuO6", "space_group": "P-31c", "property": "altermagnetism and spin splitting", "method": {"name": "r²SCAN+U (U = 1 eV on Pu)", "program": "dft", "known_error": "Its classing of a given order agreed with a second analysis for all 137 antiferromagnets in our tests, so it is as sure as the calculated order and structure."}, "notes": ["The values leave out spin–orbit coupling.", "The remaining notes are on the crystal's structure and ground state.", "The moments on plutonium are the spins alone, without the orbital moment, which opposes the spin and is usually as large or larger. The real moments on plutonium, and their order, may be quite different, or they may vanish.", "With spin–orbit coupling a gap in r²SCAN+U is usually too narrow, so it needn't be nearer the real one than the gap without.", "r²SCAN+U can choose the wrong magnetic order, or give one to a crystal that really has none."], "structure": {"cell": {"a": 5.777, "c": 10.197}, "sites": [["Ca", "2c", "1/3", "2/3", 0.25], ["Ac", "2b", 0, 0, 0], ["Pu", "2d", "2/3", "1/3", 0.25], ["O", "12i", 0.0418, 0.3812, 0.6412]], "relaxed_in": "r²SCAN+U (U = 1 eV on Pu)", "starting_structure": "a calculated one from the Alexandria database"}, "values": {"is_altermagnet": false, "largest_spin_moment_within_a_sphere_μB": 1.25}, "ground_state": {"method": "r²SCAN+U", "program": "dft", "energy_above_hull_meV_per_atom": 34, "magnetic_order": "antiferromagnetic"}, "notes_on_the_results": {"notes": ["In the calculated order, spins are parallel out to 5.78 Å, and opposed in all of the Pu–Pu pairs at 6.09 Å and in all at 8.40 Å. The real crystal's pattern can be another.", "It isn't an altermagnet, since an inversion takes one spin's atoms to the other's, which makes the two spins' bands the same at every k-point. None of the orders that were searched is one."]}}